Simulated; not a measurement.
{"formula": "Rb5I3Br2", "space_group": "C2/m", "property": "relaxed structure and formation energy", "method": {"name": "r²SCAN+rVV10", "program": "dft"}, "notes": ["A learned potential took the relaxation's first steps, and DFT finished it. No distortion of lower symmetry was looked for, except any that an order of spins or orbitals brings, so the crystal may be unstable against one.", "The values with spin–orbit coupling rest on a further run, with no atom moved. All the others leave it out.", "The hull is built from a list of measured and predicted phases of these elements, in the same method. Most of those were relaxed by a learned potential and then loosely by DFT, which in a few left the potential's cell as it was.", "A label such as Rb1 counts that element's sites, in the structure's order.", "The formation energy is relative to bcc Rb, solid I₂ and solid Br₂.", "Our list of phases has no other structure of this formula, so none was compared.", "The gap of a halide in r²SCAN+rVV10 is typically 25 to 35% too narrow, by our tests.", "With spin–orbit coupling a gap in r²SCAN+rVV10 is usually too narrow, so it needn't be nearer the real one than the gap without."], "structure": {"cell": {"a": 16.667, "b": 5.039, "c": 12.332, "beta": 119.51}, "sites": [["Rb", "2a", 0, 0, 0], ["Rb", "4i", 0.1955, 0, 0.8162], ["Rb", "4i", 0.4039, 0, 0.6118], ["I", "2c", 0, 0, 0.5], ["I", "4i", 0.2071, 0, 0.2971], ["Br", "4i", 0.4022, 0, 0.0944]], "relaxed_in": "r²SCAN+rVV10", "before_relaxation": {"source": "a calculated one from the Alexandria database", "space_group": "C2/m", "cell": {"a": 17.079, "b": 5.118, "c": 12.744, "beta": 119.95}, "sites": [["Rb", "2a", 0, 0, 0], ["Rb", "4i", 0.1967, 0, 0.8153], ["Rb", "4i", 0.4034, 0, 0.6107], ["I", "2c", 0, 0, 0.5], ["I", "4i", 0.2057, 0, 0.2972], ["Br", "4i", 0.4015, 0, 0.0958]]}}, "values": {"formation_energy_eV_per_atom": -1.813, "energy_above_hull_meV_per_atom": 7, "cohesive_energy_eV_per_atom": 2.96, "band_gap_eV": 4.34, "gap_is_direct": true, "least_direct_gap_eV": 4.34, "density_g_per_cm3": 3.57, "volume_Å3_per_atom": 45.07, "magnetic_order": "none", "formation_energy_with_spin_orbit_eV_per_atom": -1.803, "band_gap_with_spin_orbit_eV": 4.05, "least_direct_gap_with_spin_orbit_eV": 4.05, "dimensions_of_bonding": 3, "is_polar": false, "nearest_neighbours_Å": {"Rb–Br": 3.46, "Rb–I": 3.59}, "neighbours": {"Rb1": "4 Br at 3.50 Å and 2 I at 3.59 Å [RbBr₄I₂ octahedron]", "Rb2": "3 Br at 3.46 Å and 3 I (2 at 3.63 and 1 at 3.65 Å) [RbBr₃I₃ octahedron, angles 86 to 95°]", "Rb3": "1 Br at 3.47 Å and 5 I (2 at 3.60, 2 at 3.62 and 1 at 3.64 Å) [RbBrI₅ octahedron, angles 86 to 92°]", "I1": "6 Rb (4 at 3.60 and 2 at 3.65 Å)", "I2": "6 Rb at 3.59 to 3.64 Å", "Br": "6 Rb (3 at 3.46, 1 at 3.47 and 2 at 3.50 Å)"}, "lowest_mixture_of_other_formulas": [{"formula": "RbI", "space_group": "Fm-3m", "share_of_atoms": 0.6, "formation_energy_eV_per_atom": -1.71, "structure_is_from": "the Materials Project"}, {"formula": "RbBr", "space_group": "Pm-3m", "share_of_atoms": 0.4, "formation_energy_eV_per_atom": -1.985, "structure_is_from": "the Materials Project"}], "energy_above_that_mixture_meV_per_atom": 7}, "notes_on_the_results": {"notes": ["The RbBr in the mixture lies 3 meV per atom below its usual form, which is in space group Fm-3m (COD 9009737).", "The relaxed crystal is itself among the listed phases, one from Alexandria.", "No moments survive from a start with parallel spins.", "The band gap is direct, at Γ."], "on_the_method": {"known_error": "On compounds with a large volume per atom in our tests, it missed measured formation enthalpies by 0.06 eV per atom and volumes by 1.7% on average. Its competing phases and elements may have used any of our builds. Put on one zero, their energies agreed within 0.13 meV per atom in nine of ten, but about one magnetic run in fifty ended in another state."}}, "run_times": {"relaxation_and_ground_state": ["The learned potential PET-MAD, first guess at the structure, which DFT may not use (10 atoms): 17 s on 4 vCPUs (Intel Xeon).", "r²SCAN+rVV10 single point, 2 runs (10 atoms): 8 s (24 k-points) and 16 s (20 k-points, spin-polarised) on 4 vCPUs (Intel Xeon).", "r²SCAN+rVV10 relaxation, 2 runs (10 atoms): 7 s (20 k-points, 5 steps) and 14 s (108 k-points, 2 steps) on 16 vCPUs.", "r²SCAN+rVV10 single point with band energies (10 atoms, 24 k-points, bands at 64 k-points): 11 s on 16 vCPUs (AMD EPYC).", "r²SCAN+rVV10 single point with band energies (10 atoms, 24 k-points, bands at 5 k-points): 10 s on 4 vCPUs (Intel Xeon).", "r²SCAN+rVV10+SOC single point with band energies, 2 runs (10 atoms, 24 k-points): 9 s (bands at 10 k-points) and 17 s (with a search for the band edges over many further k-points) on 16 vCPUs (Intel Xeon).", "Together these used 19 vCPU-minutes."]}}